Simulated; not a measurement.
{"formula": "Pd3CrO6", "space_group": "Cmmm", "property": "lattice thermal conductivity", "of": {"temperature_K": 300}, "method": {"name": "harmonic phonons by finite displacements in r²SCAN", "program": "Our DFT code for the forces and phonopy 4.13 for the interpolation, with our own scripts for the force constants and sums", "known_error": "In our tests of r²SCAN, 11 of 136 crystals with a measured structure had an imaginary mode, and in 7 crystals whose lowest mode was at 20i to 73i cm⁻¹, VASP's lay within 9 cm⁻¹ of it."}, "notes": ["Its magnetic state has less symmetry than its space group, as has any distortion that comes with it, which can split modes, and where it makes two kinds of one named point, the softer is listed.", "The electrons are smeared by 0.15 eV, which weakens any anomaly that comes from the Fermi surface.", "The k-points can move a metal's low modes far: in our tests a denser mesh raised one by half in one metal, and made a large imaginary one real in another.", "The remaining notes are on the crystal's structure and ground state.", "Without a U, r²SCAN can turn an insulating oxide or halide with moments into a metal.", "r²SCAN can give a metal moments that are too large, or that the real one lacks, and can choose the wrong order."], "caution": "Some of these results are doubtful; see the notes after them.", "structure": {"cell": {"a": 7.207, "b": 9.905, "c": 3.09}, "sites": [["Pd", "2a", 0, 0, 0], ["Pd", "4f", 0.25, 0.25, 0.5], ["Cr", "2b", 0.5, 0, 0], ["O", "4j", 0, 0.3689, 0.5], ["O", "8p", 0.212, 0.1236, 0]], "relaxed_in": "r²SCAN", "starting_structure": "a calculated one from the Alexandria database"}, "values": {"conductivity_W_per_m_K": null}, "ground_state": {"method": "r²SCAN", "program": "our DFT code", "energy_above_hull_meV_per_atom": 132, "magnetic_order": "antiferromagnetic"}, "notes_on_the_results": {"notes": ["No conductivity was calculated, since the Boltzmann equation needs every phonon to be real.", "The imaginary modes weren't calculated again with more k-points, although too few can make one where the bands are steep.", "There are imaginary modes at 5 of the 9 wavevectors that were calculated. The lowest calculated mode is 388i cm⁻¹ at Γ. It has 100% of its kinetic energy on O, and moves the atoms mostly along a. O moves furthest. So in r²SCAN the crystal would distort at 0 K, but that functional can invent such a mode in a magnetic metal. In our test it gave a stable ferromagnet (hcp Co) a mode of about 250i cm⁻¹ in two codes, where PBEsol has a real one at 266 cm⁻¹.", "The remaining notes are on the crystal's structure and ground state.", "In its magnetic order, a distortion shifts atoms by up to 0.04 Å, which is averaged out in the structure that is given."]}, "run_times": {"this_property": ["Our DFT code, r²SCAN single point, 122 runs (spin-polarised): from 28 s (20 atoms, 288 k-points) to 4.6 min (80 atoms, 72 k-points) on 16 vCPUs (AMD EPYC), summing to 4.3 h.", "phonopy, phonon spectrum and thermal properties from given force constants (10 atoms): 2 s on 4 vCPUs (AMD EPYC).", "phonopy, phonon density of states from given force constants (10 atoms): 1 s on 4 vCPUs (AMD EPYC).", "Together these used 69 vCPU-hours."]}}